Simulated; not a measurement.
{"property": "adsorption energy", "adsorbate": "chd", "adsorbate_name": "1,3-cyclohexadiene", "adsorbate_formula": "C6H8", "surface": "bare Cu(111)", "series": ["Adsorption of chd on the metals, nitrides and oxides that meet in selective deposition, changing the surface"], "definition": "The energy of the slab with one adsorbate, less those of the relaxed clean slab and the free adsorbate, so that a negative one means binding. It has no zero-point, thermal or spin–orbit term.", "method": "Plane-wave PAW DFT, with a dipole correction and Gaussian smearing of 0.2 eV, extrapolated to none. r²SCAN+rVV10 relaxed the slabs at a cutoff of 570 eV with a shifted 2×2 mesh, and their energies are single points with a shifted 4×4 mesh. rev-vdW-DF2 and vdW-DF2 each relaxed the lowest structure and its references again, with no search of its own (so a looser form may be lower in it) and with the slab scaled to its own lattice, at 510 eV (570 for vdW-DF2). The free adsorbate is in a box, at Γ with 0.01 eV of smearing, relaxed from a conformer that the learned potential OrbMol chose. The DFT code's cutoffs are the middle of a smooth edge, and its single points have its search for lower electronic states. The slab's runs have no spin.", "slab": "The slab was cut from the bulk crystal, with 4 atomic layers. The lowest 2 are held at the bulk's places. Its cell has 64 Cu, and one adsorbate on one side, which is 1.14 per nm².", "search": "The learned potential PET-MAD with D3 and another learned potential proposed poses from 240 starts and 56 further moves. DFT took a few steps in 7 trials, and went on to relax 4. The search was for the whole molecule, and didn't look for its reactions, whose products may lie much lower. Starts were put in contact, so a barrier may lie between the gas and a structure here.", "known_errors": "Against 16 measured energies of NH₃ and small organic molecules on Cu, Ag, Au and Pt, r²SCAN+rVV10 failed our check. It missed them by 0.22 eV on average (31% of their mean), always binding too strongly, and changes between like cases by 0.22 eV (42%). The other methods' errors in the energies were 11% in rev-vdW-DF2, 34% in vdW-DF2 and 55% in RPBE (4 cases). Against the RPA on its own structures, on Cu, Ru, Mo and TiN, r²SCAN+rVV10 bound molecules more strongly by 0.42 eV on average (44%, in 38 cases), and atoms and radicals by 0.45 eV (12%, in 17). rev-vdW-DF2 did so by 21% and 13%. In 70 random cases, two searches that were at least as thorough as this one differed by over 0.05 eV in five (by up to 1.2 eV, or about 50%), and in a sixth only one of them found a minimum with the molecule whole. So a lower structure is missed in a few per cent or more. In 25 cases, 1.3 to 2 times the area moved the energy by 0.02 eV on average (1%), and 0.19 at most. On ten metallic faces two more held layers moved CO's and O's energies by 0.06 eV on average (2%), and by 0.13 at most.", "adsorption_energy_eV": {"r²SCAN+rVV10": -1.0, "rev-vdW-DF2": -0.69, "vdW-DF2": -0.49}, "agreement": "The 3 functionals agree on the sign. They span 0.51 eV, or 51% of r²SCAN+rVV10's value.", "log10_of_the_desorption_rate_per_s": {"about": "Only an estimate, which takes the binding energy for the barrier. Its prefactor of 1e16 per second is assumed, and could be off by two or three powers of ten. Each 0.1 eV of error in the energy is about another, and r²SCAN+rVV10 mostly binds too strongly, so the true rate is probably higher, and may lie outside the range. A reaction may come first.", "150 °C": {"r²SCAN+rVV10": 4, "range_over_the_functionals": [4, 10]}, "300 °C": {"r²SCAN+rVV10": 7, "range_over_the_functionals": [7, 12]}}, "in_r²SCAN+rVV10": {"geometry": {"about": "A bond here is a distance within 0.4 Å of the sum of two covalent radii, or 0.3 Å with H.", "binding": "3 of its C are each bonded to 1 Cu of the surface; 1 of its C is bonded to 2 Cu of the surface.", "bonds_to_the_surface": {"adsorbate C (which had bonds to 2 C and 1 H) to surface Cu": {"ang": [2.13, 2.21, 2.3, 2.34, 2.48], "bond_index_ICOBI": [0.24, 0.14, 0.15, 0.11, 0.1]}}, "height_of_its_lowest_C_over_the_outermost_Cu_ang": 2.1, "its_most_changed_bonds_free_and_adsorbed_ang": {"C–C": [[1.339, 1.404], [1.339, 1.383], [1.501, 1.51], [1.501, 1.509]]}, "largest_move_in_the_slab_but_for_H_ang": {"Cu": 0.19}, "shortest_distance_to_its_periodic_images_ang": 5.35}, "parts_of_the_energy_eV": {"straining_the_slab": 0.18, "straining_the_adsorbate": 0.67, "between_its_periodic_images_without_the_slab": 0.0, "joining_the_two_in_those_shapes": -1.85}, "rVV10's_term_within_the_whole_eV": -0.59, "bader_charges_e": {"net_on_the_adsorbate's_atoms": -0.2, "at_its_closest_bonds_before_and_after": {"adsorbate C (which had bonds to 2 C and 1 H)": [-0.04, -0.12], "surface Cu": [-0.03, 0.12]}}, "dipole_of_the_free_adsorbate_debye": 0.53, "work_function_clean_and_covered_eV": [4.93, 3.73], "d_band_centre_of_the_clean_site_from_the_fermi_level_eV": {"Cu": -2.6}, "structure": {"about": "In Å, from the slab's nearest atom, with z along the outward normal.", "cell_ang": [[10.07, 0.0, 0.0], [-5.035, 8.721, 0.0], [0.0, 0.0, 27.0]], "adsorbate": ["C -0.44 -3.23 2.15", "C -1.42 -2.24 2.33", "C -1.02 -0.98 3.07", "C 0.39 -0.48 2.77", "C 1.37 -1.58 2.43", "C 0.96 -2.89 2.28", "H -0.72 -4.28 2.16", "H -2.44 -2.58 2.50", "H -1.09 -1.23 4.14", "H -1.74 -0.18 2.89", "H 0.36 0.30 1.99", "H 0.78 0.05 3.64", "H 2.42 -1.39 2.63", "H 1.68 -3.71 2.37"], "nearest_atoms_of_the_slab": ["Cu 0.00 0.00 0.00", "Cu -1.30 -2.23 0.21", "Cu 1.33 -2.20 0.22", "Cu -0.01 -4.43 0.02", "Cu 2.55 -4.43 0.01", "Cu -3.79 -2.23 0.03", "Cu 1.27 2.14 0.03", "Cu -2.56 -4.45 -0.01", "Cu 2.55 -0.03 0.01", "Cu -2.51 -0.04 0.04", "Cu 3.82 -2.23 0.02", "Cu -1.26 2.14 0.04", "Cu -1.25 -6.60 0.02", "Cu 1.27 -6.60 0.04"]}}, "as_the_other_functionals_relaxed_it": {"rev-vdW-DF2": {"lattice_longer_by_percent": 1.3, "binding": "2 of its C are each bonded to 1 Cu of the surface.", "bond_from_its_C_to_Cu_ang": 2.32}, "vdW-DF2": {"lattice_longer_by_percent": 5.4, "binding": "No atom of it is within bonding distance of the surface, and it has no ordinary hydrogen bond.", "distance_from_its_H_to_Cu_ang": 2.5}}, "orbital_levels_from_the_vacuum_eV": {"about": "An empty level within 1.2 eV of the vacuum is left out.", "r²SCAN+rVV10": {"free_adsorbate": {"highest_filled": -5.28, "lowest_empty": -1.53}}}, "runs_below": "They are those on the slab with its adsorbate, and any that ran out of memory. The references' had like inputs, and are left out with their warnings. The first steps were stopped after six on purpose, which the DFT code can call a failure.", "run_times": ["relaxations with a learned potential, and not DFT (78 atoms): 46 s on one shared H100.", "search for poses with the learned potential PET-MAD-S 1.6.0 and D3 (78 atoms): 1,407 s on 16 vCPUs (AMD EPYC).", "r²SCAN+rVV10 first steps from several poses in the DFT code, 2 runs (78 atoms): 763 to 1,517 s each on 8 vCPUs (AMD EPYC, Intel Xeon).", "r²SCAN+rVV10 relaxation, 4 runs (78 atoms): 298 to 1,187 s each on 8 vCPUs (AMD EPYC, Intel Xeon).", "r²SCAN+rVV10 single point (78 atoms): 565 s on 16 vCPUs (AMD EPYC).", "rev-vdW-DF2 relaxation (78 atoms): 1,133 s on 8 vCPUs (AMD EPYC).", "rev-vdW-DF2 single point (78 atoms): 87 s on 16 vCPUs (AMD EPYC).", "vdW-DF2 relaxation (78 atoms): 1,220 s on 8 vCPUs (AMD EPYC).", "vdW-DF2 single point (78 atoms): 158 s on 16 vCPUs (AMD EPYC)."]}